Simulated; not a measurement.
{"formula": "VZn", "space_group": "P4/mmm", "property": "optical response and colour of a metal", "method": {"name": "r²SCAN", "program": "dft", "known_error": "In our tests on 21 metals, its reflectance near 633 nm missed the measured one by 4 percentage points in the median, but by 19 to 28 in copper, TiN and AuAl₂, and in an earlier test by 38 in VN."}, "notes": ["The spectrum is that of independent particles, without local fields or spin–orbit coupling. The free electrons' damping isn't calculated, but taken as 0.1 eV. The transitions between bands are smeared by 0.1 eV, and their lifetimes, which would smooth peaks and dips, are left out.", "A reflectance is a flat surface's at normal incidence, and the colour is that of its mirror reflection in daylight. They and ε are means over polarisations. The film is free-standing and has that mean ε, and the sunlight is AM1.5G. The sphere is far smaller than the wavelength, and a value for a range is a mean over photon energy.", "These are the figures of the magnetic order that is given, and can change much with that order. The plasma energy and colour can be far off if the moments are false.", "The lowest plasmon is taken as the first energy at which ε₁ rises through zero with an ε₂ under 2, or under 5 if that zero is sharp. The strongest peak of energy loss can lie far higher. Over 8 eV ε₁ often grazes zero, so the plasmon can be many eV wide, and another zero could have counted. Its energy hasn't been tested against measurement.", "The remaining notes are on the crystal's structure and ground state.", "r²SCAN can give a metal moments that are too large, or that the real one lacks, and can choose the wrong order.", "r²SCAN's large moments on V made several metals' volumes over 5% too large in our tests."], "structure": {"cell": {"a": 2.596, "c": 4.102}, "sites": [["V", "1a", 0, 0, 0], ["Zn", "1d", 0.5, 0.5, 0.5]], "relaxed_in": "r²SCAN", "starting_structure": "a calculated one, made by putting other elements into a structure from the Materials Project or the Crystallography Open Database and relaxing it with the learned potential PET-OMat"}, "values": {"unscreened_plasma_energy_of_free_electrons_eV": 3.65, "least_unscreened_plasma_energy_over_polarisations_eV": 3.43, "polarisation_of_plasmon_and_onset": "none, as they are those of the mean ε", "lowest_plasmon_eV": 15.72, "interband_onset_eV": null, "reflectance_percent": {"450 nm": 61, "550 nm": 53, "633 nm": 49, "650 nm": 47}, "permittivity_at_633_nm": {"ε1": 20, "ε2": 18}, "interband_ε2": {"0.5 eV": 38, "0.75 eV": 22, "1 eV": 15, "1.25 eV": 13, "1.5 eV": 11, "2 eV": 19, "3 eV": 24, "5 eV": 7.9}, "colour_CIELAB": {"L*": 78, "a*": 0, "b*": -7, "C*": 7}, "sunlight_absorbed_by_an_opaque_piece_percent": 49, "daylight_through_a_10_nm_film_percent": 16, "width_of_hyperbolic_range_eV": 0.0, "absorption_of_a_small_sphere_in_water_um2_per_um3": {"400 to 700 nm": 7.5, "700 to 1350 nm": 5.0}, "mean_interband_ε2_from_800_to_2500_nm": 19}, "ground_state": {"method": "r²SCAN", "program": "dft", "energy_above_hull_meV_per_atom": 0, "magnetic_order": "antiferromagnetic"}, "notes_on_the_results": {"notes": ["The free electrons' plasma energy is 3.65 eV (3.8 across c and 3.4 along c). The mean ε₁ first rises through zero at 0.91 eV, but with an ε₂ of 18 that is too damped to count as a plasmon. The lowest zero that is sharp, or has little loss, is the plasmon at 15.72 eV. By axis, the lowest plasmons are: none under 8 eV (a zero at 0.92 eV is too damped) across c and 6.94 eV (a zero at 0.87 eV is too damped) along c.", "Up to 8 eV, the mean ε₂ of the transitions between bands has local peaks of 38 at 0.5 eV, 34 at 2.7 eV and 8.7 at 6.5 eV. It is already over 1 at 0.3 eV, the lowest energy that is looked at, so no onset is given. A clear window, in which it stays under 1 just above the plasmon, is looked for only where the plasmon lies under 5 eV.", "At 633 nm, depending on the polarisation, it reflects 48% across c and 50% along c, a contrast of 2 points.", "Between 0.5 and 5 eV, a small sphere of it in water absorbs with its most prominent peak at 1.24 eV, where its cross-section for each volume is 5.8 μm² per μm³ and ε is 7.8 + 11i for the polarisation that absorbs most. By 5 eV that cross-section has risen further, to 62. The sphere's plasmon needs ε₁ near −3.5 and a small ε₂.", "From 6.94 eV to 7.54 eV, ε₁ is negative for one polarisation and positive for another, and that is the widest of several such stretches. But to count as hyperbolic it has to be larger in size than ε₂ in both, and no such range is 0.05 eV wide. Within that stretch it comes nearest at 7.12 eV, where ε is −3.4 + 5.9i across c and 1.4 + 5.1i along c."]}, "run_times": {"this_property": ["r²SCAN single point with independent-particle optics (4 atoms, 3,888 k-points, 972-point k-mesh for the optics, 54 bands, k·p interpolation between the k-points, spin-polarised): 54 s on 4 vCPUs (AMD EPYC)."]}}